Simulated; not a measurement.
{"series": "Water molecules in amorphous In–Ga–Zn oxides with In:Ga = 1:3", "what_changes": "Zn's share of the cations, and the rate of cooling where the members' names differ in it", "about": "These values are gathered from the members' own records, and the series may have further members that aren't given here. A pair of members is compared in the methods that have both. The methods disagree on it if two put it in opposite orders, each by more than any stated margin, and it's otherwise too close to tell if one is within that margin. Signs are counted likewise. A percentage is null where the mean size is within the margin. Agreement between methods doesn't show that they're right.", "quantities": [{"quantity": "the mean over sites of the formation energy at charge 0, as two hydroxyls, in eV", "methods_and_checks": ["Plane-wave PAW DFT in our DFT code, in periodic amorphous cells of about 72 metal atoms that a learned potential quenched and r²SCAN relaxed. r²SCAN found the structures, and the hybrids are single points there. DD-PBE0 has 1/ε∞ of exact exchange, and HISS is a double range-separated hybrid. Each site is an O that was chosen beside its cell's widest void. \"HSE06, relaxed\" is no single point, but has each structure converged again in HSE06. At each charge DFT relaxed starting structures about the site. Where a first round of those gave a form of the wanted sort, with an even number of electrons, a learned potential proposed more. The lowest form of that sort was taken, which needn't be the lowest in the cell. Where hops were searched, it then settled, step by step, into any lower minimum that it reaches with its charge kept, either over less than 0.2 eV or, if that minimum is no hop away, by a way no higher than its lowest hop. The film wasn't annealed about it. Only the neutral molecule was searched, whole or split into two hydroxyls. For those, each H in turn was also tried on every O within 6 Å of the chosen one, so they needn't be neighbours. The first starts lay within about 3.5 Å of the chosen O, and were followed wherever they relaxed to. No dispersion correction was added, which would lower a molecule's energy in the film. Its turning and rattling are treated as harmonic vibrations, which is crude in a wide void. A formation energy counts from the free molecule at rest. A site that has no such form, as one that traps nothing, has no value. Two sites that lead to one form count once. The methods share their sites, so they can agree on a difference that is only the sites' scatter. At 30 sites of ten such defects in three compositions, r²SCAN's search was repeated with up to twice the starts and other random shakes. Of their 55 forms, 51 kept their energy within 0.05 eV. The other four differed by 0.3 to 0.5 eV (20 to 35% of r²SCAN's mean gap), two each way, so a search can miss a lower form. In cells four times as large, relaxed again in r²SCAN at the lower cutoff and with no new search, 55 formation energies moved by 0.13 eV, and 39 levels by 0.12 (root mean squares; both about 9% of that gap). Those of charged added O, of two holes and of two trapped electrons moved by up to 0.5. At the same structures, 16 r²SCAN levels differed in VASP by 0.04 eV, and 47 formation energies by 0.08 (root mean squares; 3 and 6% of that gap). No energy or level of this defect in an amorphous film was compared with a measurement, so those and their trends with composition are unchecked. In crystals, the enthalpies of making Zn(OH)₂, GaOOH and In(OH)₃ from their metals' oxides and water vapour were compared with measured ones, at 298 K and with r²SCAN's harmonic modes. HSE06's were 20% off (0.14 eV for each H₂O; a root mean square), within our bar of 0.2 eV, DD-PBE0's 19%, HISS's 18% and r²SCAN's 6%. HSE06's changes between metals were off by 97% of the measured changes (0.2 eV), which misses our bar of 50%, mostly as it binds GaOOH's water too weakly. The other hybrids' were about as far off, and r²SCAN's by 25%."], "members": [{"member": "In:Ga:Zn = 1:3:2, cooled at 10 K/ps", "note": "Over 8 of 8 sites, with a standard error of about 0.10.", "r²SCAN": -1.14, "HSE06": -0.77, "DD-PBE0": -0.8, "HISS": -0.83, "HSE06, relaxed": -0.77}, {"member": "In:Ga:Zn = 1:3:6, cooled at 10 K/ps", "note": "Over 8 of 8 sites, with a standard error of about 0.15.", "r²SCAN": -1.28, "HSE06": -0.99, "DD-PBE0": -1.04, "HISS": -1.16, "HSE06, relaxed": -0.99}], "agreement": {"margin": 0.22, "all methods": {"on_each_member's_sign": {"agree": 2, "disagree": 0}, "on_each_pair's_order": {"agree": 0, "disagree": 0, "too_close_to_tell": 1}}, "HSE06 against r²SCAN": {"on_each_member's_sign": {"agree": 2, "disagree": 0}, "on_each_pair's_order": {"agree": 0, "disagree": 0, "too_close_to_tell": 1}, "mean_difference": 0.33, "mean_absolute_difference_as_percent_of_the_mean_size": 27.3, "mean_absolute_difference_in_changes_between_members_as_percent_of_their_mean_size": null}, "DD-PBE0 against r²SCAN": {"on_each_member's_sign": {"agree": 2, "disagree": 0}, "on_each_pair's_order": {"agree": 0, "disagree": 0, "too_close_to_tell": 1}, "mean_difference": 0.29, "mean_absolute_difference_as_percent_of_the_mean_size": 24.0, "mean_absolute_difference_in_changes_between_members_as_percent_of_their_mean_size": null}, "HISS against r²SCAN": {"on_each_member's_sign": {"agree": 2, "disagree": 0}, "on_each_pair's_order": {"agree": 0, "disagree": 0, "too_close_to_tell": 1}, "mean_difference": 0.215, "mean_absolute_difference_as_percent_of_the_mean_size": 17.8, "mean_absolute_difference_in_changes_between_members_as_percent_of_their_mean_size": null}, "HSE06, relaxed against r²SCAN": {"on_each_member's_sign": {"agree": 2, "disagree": 0}, "on_each_pair's_order": {"agree": 0, "disagree": 0, "too_close_to_tell": 1}, "mean_difference": 0.33, "mean_absolute_difference_as_percent_of_the_mean_size": 27.3, "mean_absolute_difference_in_changes_between_members_as_percent_of_their_mean_size": null}}}, {"quantity": "the mean over sites of the formation energy at charge 0, as a whole molecule, in eV", "methods_and_checks": ["Plane-wave PAW DFT in our DFT code, in periodic amorphous cells of about 72 metal atoms that a learned potential quenched and r²SCAN relaxed. r²SCAN found the structures, and the hybrids are single points there. DD-PBE0 has 1/ε∞ of exact exchange, and HISS is a double range-separated hybrid. Each site is an O that was chosen beside its cell's widest void. \"HSE06, relaxed\" is no single point, but has each structure converged again in HSE06. At each charge DFT relaxed starting structures about the site. Where a first round of those gave a form of the wanted sort, with an even number of electrons, a learned potential proposed more. The lowest form of that sort was taken, which needn't be the lowest in the cell. Where hops were searched, it then settled, step by step, into any lower minimum that it reaches with its charge kept, either over less than 0.2 eV or, if that minimum is no hop away, by a way no higher than its lowest hop. The film wasn't annealed about it. Only the neutral molecule was searched, whole or split into two hydroxyls. For those, each H in turn was also tried on every O within 6 Å of the chosen one, so they needn't be neighbours. The first starts lay within about 3.5 Å of the chosen O, and were followed wherever they relaxed to. No dispersion correction was added, which would lower a molecule's energy in the film. Its turning and rattling are treated as harmonic vibrations, which is crude in a wide void. A formation energy counts from the free molecule at rest. A site that has no such form, as one that traps nothing, has no value. Two sites that lead to one form count once. The methods share their sites, so they can agree on a difference that is only the sites' scatter. At 30 sites of ten such defects in three compositions, r²SCAN's search was repeated with up to twice the starts and other random shakes. Of their 55 forms, 51 kept their energy within 0.05 eV. The other four differed by 0.3 to 0.5 eV (20 to 35% of r²SCAN's mean gap), two each way, so a search can miss a lower form. In cells four times as large, relaxed again in r²SCAN at the lower cutoff and with no new search, 55 formation energies moved by 0.13 eV, and 39 levels by 0.12 (root mean squares; both about 9% of that gap). Those of charged added O, of two holes and of two trapped electrons moved by up to 0.5. At the same structures, 16 r²SCAN levels differed in VASP by 0.04 eV, and 47 formation energies by 0.08 (root mean squares; 3 and 6% of that gap). No energy or level of this defect in an amorphous film was compared with a measurement, so those and their trends with composition are unchecked. In crystals, the enthalpies of making Zn(OH)₂, GaOOH and In(OH)₃ from their metals' oxides and water vapour were compared with measured ones, at 298 K and with r²SCAN's harmonic modes. HSE06's were 20% off (0.14 eV for each H₂O; a root mean square), within our bar of 0.2 eV, DD-PBE0's 19%, HISS's 18% and r²SCAN's 6%. HSE06's changes between metals were off by 97% of the measured changes (0.2 eV), which misses our bar of 50%, mostly as it binds GaOOH's water too weakly. The other hybrids' were about as far off, and r²SCAN's by 25%."], "members": [{"member": "In:Ga:Zn = 1:3:2, cooled at 10 K/ps", "note": "Over 8 of 8 sites, with a standard error of about 0.07.", "r²SCAN": -0.62, "HSE06": -0.27, "DD-PBE0": -0.3, "HISS": -0.33, "HSE06, relaxed": -0.28}, {"member": "In:Ga:Zn = 1:3:6, cooled at 10 K/ps", "note": "Over 8 of 8 sites, with a standard error of about 0.09.", "r²SCAN": -0.84, "HSE06": -0.55, "DD-PBE0": -0.58, "HISS": -0.65, "HSE06, relaxed": -0.54}], "agreement": {"margin": 0.12, "all methods": {"on_each_member's_sign": {"agree": 2, "disagree": 0}, "on_each_pair's_order": {"agree": 1, "disagree": 0}}, "HSE06 against r²SCAN": {"on_each_member's_sign": {"agree": 2, "disagree": 0}, "on_each_pair's_order": {"agree": 1, "disagree": 0}, "mean_difference": 0.32, "mean_absolute_difference_as_percent_of_the_mean_size": 43.8, "mean_absolute_difference_in_changes_between_members_as_percent_of_their_mean_size": 27.3}, "DD-PBE0 against r²SCAN": {"on_each_member's_sign": {"agree": 2, "disagree": 0}, "on_each_pair's_order": {"agree": 1, "disagree": 0}, "mean_difference": 0.29, "mean_absolute_difference_as_percent_of_the_mean_size": 39.7, "mean_absolute_difference_in_changes_between_members_as_percent_of_their_mean_size": 27.3}, "HISS against r²SCAN": {"on_each_member's_sign": {"agree": 2, "disagree": 0}, "on_each_pair's_order": {"agree": 1, "disagree": 0}, "mean_difference": 0.24, "mean_absolute_difference_as_percent_of_the_mean_size": 32.9, "mean_absolute_difference_in_changes_between_members_as_percent_of_their_mean_size": 45.5}, "HSE06, relaxed against r²SCAN": {"on_each_member's_sign": {"agree": 2, "disagree": 0}, "on_each_pair's_order": {"agree": 1, "disagree": 0}, "mean_difference": 0.32, "mean_absolute_difference_as_percent_of_the_mean_size": 43.8, "mean_absolute_difference_in_changes_between_members_as_percent_of_their_mean_size": 18.2}}}, {"quantity": "the mean over sites of the energy of the lowest two hydroxyls over the lowest whole molecule's, in eV", "methods_and_checks": ["Plane-wave PAW DFT in our DFT code, in periodic amorphous cells of about 72 metal atoms that a learned potential quenched and r²SCAN relaxed. r²SCAN found the structures, and the hybrids are single points there. DD-PBE0 has 1/ε∞ of exact exchange, and HISS is a double range-separated hybrid. Each site is an O that was chosen beside its cell's widest void. \"HSE06, relaxed\" is no single point, but has each structure converged again in HSE06. At each charge DFT relaxed starting structures about the site. Where a first round of those gave a form of the wanted sort, with an even number of electrons, a learned potential proposed more. The lowest form of that sort was taken, which needn't be the lowest in the cell. Where hops were searched, it then settled, step by step, into any lower minimum that it reaches with its charge kept, either over less than 0.2 eV or, if that minimum is no hop away, by a way no higher than its lowest hop. The film wasn't annealed about it. Only the neutral molecule was searched, whole or split into two hydroxyls. For those, each H in turn was also tried on every O within 6 Å of the chosen one, so they needn't be neighbours. The first starts lay within about 3.5 Å of the chosen O, and were followed wherever they relaxed to. No dispersion correction was added, which would lower a molecule's energy in the film. Its turning and rattling are treated as harmonic vibrations, which is crude in a wide void. A formation energy counts from the free molecule at rest. A site that has no such form, as one that traps nothing, has no value. Two sites that lead to one form count once. The methods share their sites, so they can agree on a difference that is only the sites' scatter. At 30 sites of ten such defects in three compositions, r²SCAN's search was repeated with up to twice the starts and other random shakes. Of their 55 forms, 51 kept their energy within 0.05 eV. The other four differed by 0.3 to 0.5 eV (20 to 35% of r²SCAN's mean gap), two each way, so a search can miss a lower form. In cells four times as large, relaxed again in r²SCAN at the lower cutoff and with no new search, 55 formation energies moved by 0.13 eV, and 39 levels by 0.12 (root mean squares; both about 9% of that gap). Those of charged added O, of two holes and of two trapped electrons moved by up to 0.5. At the same structures, 16 r²SCAN levels differed in VASP by 0.04 eV, and 47 formation energies by 0.08 (root mean squares; 3 and 6% of that gap). No energy or level of this defect in an amorphous film was compared with a measurement, so those and their trends with composition are unchecked. In crystals, the enthalpies of making Zn(OH)₂, GaOOH and In(OH)₃ from their metals' oxides and water vapour were compared with measured ones, at 298 K and with r²SCAN's harmonic modes. HSE06's were 20% off (0.14 eV for each H₂O; a root mean square), within our bar of 0.2 eV, DD-PBE0's 19%, HISS's 18% and r²SCAN's 6%. HSE06's changes between metals were off by 97% of the measured changes (0.2 eV), which misses our bar of 50%, mostly as it binds GaOOH's water too weakly. The other hybrids' were about as far off, and r²SCAN's by 25%."], "members": [{"member": "In:Ga:Zn = 1:3:2, cooled at 10 K/ps", "note": "Over 8 of 8 sites, with a standard error of about 0.16.", "r²SCAN": -0.53, "HSE06": -0.49, "DD-PBE0": -0.5, "HISS": -0.5, "HSE06, relaxed": -0.49}, {"member": "In:Ga:Zn = 1:3:6, cooled at 10 K/ps", "note": "Over 8 of 8 sites, with a standard error of about 0.13.", "r²SCAN": -0.44, "HSE06": -0.44, "DD-PBE0": -0.46, "HISS": -0.51, "HSE06, relaxed": -0.45}], "agreement": {"margin": 0.22, "all methods": {"on_each_member's_sign": {"agree": 2, "disagree": 0}, "on_each_pair's_order": {"agree": 0, "disagree": 0, "too_close_to_tell": 1}}, "HSE06 against r²SCAN": {"on_each_member's_sign": {"agree": 2, "disagree": 0}, "on_each_pair's_order": {"agree": 0, "disagree": 0, "too_close_to_tell": 1}, "mean_difference": 0.02, "mean_absolute_difference_as_percent_of_the_mean_size": 4.1, "mean_absolute_difference_in_changes_between_members_as_percent_of_their_mean_size": null}, "DD-PBE0 against r²SCAN": {"on_each_member's_sign": {"agree": 2, "disagree": 0}, "on_each_pair's_order": {"agree": 0, "disagree": 0, "too_close_to_tell": 1}, "mean_difference": 0.005, "mean_absolute_difference_as_percent_of_the_mean_size": 5.2, "mean_absolute_difference_in_changes_between_members_as_percent_of_their_mean_size": null}, "HISS against r²SCAN": {"on_each_member's_sign": {"agree": 2, "disagree": 0}, "on_each_pair's_order": {"agree": 0, "disagree": 0, "too_close_to_tell": 1}, "mean_difference": -0.02, "mean_absolute_difference_as_percent_of_the_mean_size": 10.3, "mean_absolute_difference_in_changes_between_members_as_percent_of_their_mean_size": null}, "HSE06, relaxed against r²SCAN": {"on_each_member's_sign": {"agree": 2, "disagree": 0}, "on_each_pair's_order": {"agree": 0, "disagree": 0, "too_close_to_tell": 1}, "mean_difference": 0.015, "mean_absolute_difference_as_percent_of_the_mean_size": 5.2, "mean_absolute_difference_in_changes_between_members_as_percent_of_their_mean_size": null}}}]}